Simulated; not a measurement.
{"formula": "Ba2Ho(BO3)2Cl", "space_group": "P2_1/m", "property": "point defect", "of": {"defect": "Cl vacancy"}, "method": {"name": "HSE06 supercell at one k-point, with the atoms held where r²SCAN left them after a search in PBEsol, and corrected for its size", "program": "VASP 6.6.1, with our DFT code for the band gap and the permittivities, and pydefect 0.10.1 for the correction", "known_error": "Seven anion vacancies' levels were 0.5 eV from measured ones on average."}, "notes": ["Charges from +1 to −1 were calculated, in a supercell of 96 atoms whose images lie 12.4 Å apart. There, at one mean-value k-point, away from Γ, VASP relaxed six defect structures with PBEsol, and then, with r²SCAN, the best at each charge that the defect held. A relaxation stops, often at its first step in the second functional, once it is predicted to gain under 4 meV more in the first or 8 meV in the second, and that gain is counted. One that runs out of steps may have up to 50 meV left. The size correction (after Kumagai and Oba) uses a static permittivity of 9.4 to 12.7 by axis.", "The remaining notes are on the crystal's structure and ground state.", "Ho is calculated as trivalent, with its 4f electrons held in the core, so their moment and levels are left out. Its PAW file is pslibrary's, regenerated with an added f projector that was set by agreement with VASP.", "The gap in r²SCAN is usually too narrow, but the 4f levels that are left out, above all Pr's and Tb's, can really lie inside a wide gap, and make the real one narrower still."], "caution": "Some of these results are doubtful; see the notes after them.", "structure": {"cell": {"a": 6.412, "b": 5.297, "c": 11.283, "beta": 96.17}, "sites": [["Ba", "2e", 0.0915, 0.25, 0.205], ["Ba", "2e", 0.3433, 0.25, 0.5757], ["Ho", "2e", 0.3484, 0.25, 0.9138], ["B", "2e", 0.6232, 0.25, 0.2733], ["B", "2e", 0.7898, 0.25, 0.9278], ["O", "2e", 0.4761, 0.25, 0.3531], ["O", "2e", 0.9938, 0.25, 0.9075], ["O", "4f", 0.2921, 0.5272, 0.764], ["O", "4f", 0.3255, 0.5303, 0.0649], ["Cl", "2e", 0.8513, 0.25, 0.5869]], "relaxed_in": "r²SCAN", "starting_structure": "a measured one from the Crystallography Open Database"}, "values": {"host_band_gap_eV": 5.82, "stable_charges": [1, 0, -1], "transition_levels": [{"charges": "+1/0", "above_valence_band_eV": 4.19, "below_conduction_band_eV": 1.62}, {"charges": "0/-1", "above_valence_band_eV": 4.98, "below_conduction_band_eV": 0.84}]}, "ground_state": {"method": "r²SCAN", "program": "our DFT code", "energy_above_hull_meV_per_atom": 0, "magnetic_order_without_4f_moments": "none"}, "notes_on_the_results": {"notes": ["VASP then ran HSE06 on three of the defect's structures and on the perfect cell, with the atoms held. Those are the states that were stable in r²SCAN or might become so, and the hybrid hasn't tested any other charge. The valence-band top is the perfect cell's highest level, moved by r²SCAN's step from its k-point to the true top, and the gap of 5.8 eV is HSE06's by our DFT code. The 4f electrons of Ho are held in the core, so any band edge, level or trapping that they would bring is left out.", "As the Fermi level rises through the gap, the defect's charge goes from +1 to 0, then −1. (+1/0) lies 4.19 eV above the valence-band top and 1.62 eV below the conduction-band bottom. (0/−1) lies 4.98 eV above the valence-band top and 0.84 eV below the conduction-band bottom.", "Counting from the valence-band top, the study from r²SCAN's energies, in the same gap, has (+1/0) at 4.07 eV; (0/−1) at 4.97 eV.", "At a charge of +1, its 6 nearest Ba (at first 3.17 to 3.53 Å away) move about 0.1 Å outwards, its 6 nearest O (at first 3.37 to 3.63 Å away) move by up to 0.4 Å inwards, and its nearest B (at first 3.68 Å away) moves about 0.15 Å inwards. At a charge of 0, with one unpaired electron and 69% of the atoms' spin on six Ba, its 6 nearest Ba (at first 3.17 to 3.53 Å away) move by under 0.05 Å on average, its 6 nearest O (at first 3.37 to 3.63 Å away) move about 0.05 Å inwards, and its nearest B (at first 3.68 Å away) moves about 0.05 Å inwards. At a charge of −1, its 6 nearest Ba (at first 3.17 to 3.53 Å away) move about 0.1 Å inwards, its 6 nearest O (at first 3.37 to 3.63 Å away) move about 0.05 Å outwards, and its nearest B (at first 3.68 Å away) moves by under 0.05 Å on average.", "HSE06 often makes so wide a gap too narrow, by a few tenths of an eV or, in the widest, by over 2 eV, so levels may lie further from one edge or both than is given, and one just inside the true gap may be missed."]}, "run_times": {"this_property": ["Our DFT code, r²SCAN single point (24 atoms, 24 k-points): 29 s on 4 vCPUs (Intel Xeon).", "Our DFT code, HSE06 single point with band energies (24 atoms, 18 k-points, bands at 1 k-point): 70 s on 16 vCPUs (AMD EPYC).", "Our DFT code, r²SCAN single point with band energies (24 atoms, 64 k-points, bands at 4 k-points): 10 s on 16 vCPUs (AMD EPYC).", "Our DFT code, r²SCAN DFPT Γ-point phonons, permittivity and Born charges with their ground state (24 atoms, 24 k-points): 9.2 min on 16 vCPUs (AMD EPYC).", "pydefect, finite-size charge corrections, 7 runs: 2 to 3 s each on 4 vCPUs, summing to 17 s.", "Its runs, timed or not, include those on the perfect crystal, and the semilocal search for the defect's structures."]}}